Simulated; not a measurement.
{"formula": "Ba2MnZrS5", "space_group": "Cmc2_1", "property": "electric field gradients and quadrupole couplings", "method": {"name": "r²SCAN+rVV10", "program": "dft", "known_error": "In our tests on 74 crystals, none a known magnet or with a U, 83 quadrupole couplings lay typically 10% from the measured ones, but small ones can be far off, and in four salts with nearly degenerate d orbitals Fe's Mössbauer splittings were mostly 1.6 to 3 times too large."}, "notes": ["The gradients are for atoms at rest. Vzz is the tensor's principal value of largest size. A coupling is the size of eQVzz/h, for the isotope's tabulated quadrupole moment Q (Stone, IAEA, INDC(NDS)-0833, 2021). A site's number counts its element's sites in the structure's order.", "The gradients are those of the magnetic state, whose order, uneven filling of the orbitals or slight distortion can give a site a gradient or an asymmetry that the structure's symmetry forbids. Where it makes a site's atoms differ, the largest is given. An NQR line leaves out the hyperfine field of that order, which would split it.", "The remaining notes are on the crystal's structure and ground state.", "Without a U, the gap in r²SCAN+rVV10 of a compound with moments on an open d shell can be several times too narrow.", "r²SCAN+rVV10 can choose the wrong magnetic order, or give one to a crystal that really has none."], "caution": "Some of these results are doubtful; see the notes after them.", "structure": {"cell": {"a": 4.003, "b": 17.737, "c": 12.677}, "sites": [["Ba", "4a", 0, 0.1101, 0], ["Ba", "4a", 0, 0.1279, 0.3745], ["Mn", "4a", 0, 0.4409, 0.2395], ["Zr", "4a", 0, 0.2081, 0.6681], ["S", "4a", 0, 0.0614, 0.6382], ["S", "4a", 0, 0.2867, 0.0357], ["S", "4a", 0, 0.3079, 0.3062], ["S", "4a", 0, 0.3472, 0.6835], ["S", "4a", 0, 0.5004, 0.4025]], "relaxed_in": "r²SCAN+rVV10", "starting_structure": "a calculated one from the Alexandria database"}, "values": {"sites": {"Ba1": {"Vzz_1e21_V_per_m2": -11.7, "asymmetry": 0.43, "isotope": "137Ba", "quadrupole_coupling_size_MHz": 67.0, "highest_NQR_line_MHz": 34.5}, "Ba2": {"Vzz_1e21_V_per_m2": 3.65, "asymmetry": 0.89, "isotope": "137Ba", "quadrupole_coupling_size_MHz": 20.8, "highest_NQR_line_MHz": 11.7}, "Mn": {"Vzz_1e21_V_per_m2": 5.91, "asymmetry": 0.39, "Vzz_axis": "towards a neighbouring S", "isotope": "55Mn", "quadrupole_coupling_size_MHz": 47.2, "highest_NQR_line_MHz": 13.8}, "Zr": {"Vzz_1e21_V_per_m2": -8.41, "asymmetry": 0.5, "isotope": "91Zr", "quadrupole_coupling_size_MHz": 35.8, "highest_NQR_line_MHz": 10.3}, "S1": {"Vzz_1e21_V_per_m2": 0.78, "asymmetry": 0.81, "isotope": "33S", "quadrupole_coupling_size_MHz": 1.31, "highest_NQR_line_MHz": 0.722}, "S2": {"Vzz_1e21_V_per_m2": -4.41, "asymmetry": 0.7, "isotope": "33S", "quadrupole_coupling_size_MHz": 7.4, "highest_NQR_line_MHz": 3.99}, "S3": {"Vzz_1e21_V_per_m2": 2.23, "asymmetry": 0.71, "isotope": "33S", "quadrupole_coupling_size_MHz": 3.75, "highest_NQR_line_MHz": 2.02}, "S4": {"Vzz_1e21_V_per_m2": 1.52, "asymmetry": 0.37, "isotope": "33S", "quadrupole_coupling_size_MHz": 2.54, "highest_NQR_line_MHz": 1.3}, "S5": {"Vzz_1e21_V_per_m2": 3.07, "asymmetry": 0.48, "isotope": "33S", "quadrupole_coupling_size_MHz": 5.15, "highest_NQR_line_MHz": 2.67}}}, "ground_state": {"method": "r²SCAN+rVV10", "program": "dft", "energy_above_hull_meV_per_atom": 30, "magnetic_order": "antiferromagnetic"}, "notes_on_the_results": {"notes": ["By Löwdin's projections, Mn's d orbitals hold 5.39 electrons, and dxy + dx²−y² − (dxz + dyz)/2 − dz² is +0.07, with z along the axis of Vzz. These counts move charge from anions to cations, so they compare only between sites with like neighbours, and to about 0.03 electron. A positive imbalance makes Vzz more positive, but uneven p orbitals, which aren't counted, often outweigh it.", "Where the asymmetry is near 1, Vzz's sign and axis say little."]}, "run_times": {"this_property": ["r²SCAN+rVV10 single point with electric field gradients (36 atoms, 48 k-points, spin-polarised): 76 s on 16 vCPUs (AMD EPYC).", "r²SCAN+rVV10 single point (36 atoms, 48 k-points, spin-polarised): 1.7 min on 16 vCPUs (AMD EPYC).", "Together these used 47 vCPU-minutes."]}}